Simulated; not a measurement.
{"formula": "VSiO3", "space_group": "C2/c", "property": "electric field gradients and quadrupole couplings", "method": {"name": "r²SCAN+U (U = 1 eV on V)", "program": "dft", "known_error": "In our tests on 74 crystals, none a known magnet or with a U, 83 quadrupole couplings lay typically 10% from the measured ones, but small ones can be far off, and in four salts with nearly degenerate d orbitals Fe's Mössbauer splittings were mostly 1.6 to 3 times too large."}, "notes": ["The gradients are for atoms at rest. Vzz is the tensor's principal value of largest size. A coupling is the size of eQVzz/h, for the isotope's tabulated quadrupole moment Q (Stone, IAEA, INDC(NDS)-0833, 2021). A site's number counts its element's sites in the structure's order.", "The gradients are those of the magnetic state, whose order, uneven filling of the orbitals or slight distortion can give a site a gradient or an asymmetry that the structure's symmetry forbids. Where it makes a site's atoms differ, the largest is given. An NQR line leaves out the hyperfine field of that order, which would split it.", "The remaining notes are on the crystal's structure and ground state.", "In our tests on oxides, the gap in r²SCAN with a U missed measured ones by 0.5 eV on average, and was about as often too wide as too narrow.", "r²SCAN+U can choose the wrong magnetic order, or give one to a crystal that really has none."], "caution": "Some of these results are doubtful; see the notes after them.", "structure": {"cell": {"a": 9.578, "b": 8.985, "c": 4.973, "beta": 100.28}, "sites": [["V", "4e", 0, 0.0936, 0.25], ["V", "4e", 0, 0.7263, 0.25], ["Si", "8f", 0.2007, 0.4103, 0.2916], ["O", "8f", 0.1248, 0.2679, 0.1453], ["O", "8f", 0.1272, 0.0928, 0.6483], ["O", "8f", 0.1475, 0.4434, 0.5891]], "relaxed_in": "r²SCAN+U (U = 1 eV on V)", "starting_structure": "a calculated one from the Materials Project"}, "values": {"sites": {"V1": {"Vzz_1e21_V_per_m2": -1.08, "asymmetry": 0.97, "Vzz_axis": "along b", "isotope": "51V", "quadrupole_coupling_size_MHz": 1.36, "highest_NQR_line_MHz": 0.262}, "V2": {"Vzz_1e21_V_per_m2": -4.77, "asymmetry": 0.01, "Vzz_axis": "towards a neighbouring O", "isotope": "51V", "quadrupole_coupling_size_MHz": 5.99, "highest_NQR_line_MHz": 1.28}, "Si": {"Vzz_1e21_V_per_m2": -4.05, "asymmetry": 0.46}, "O1": {"Vzz_1e21_V_per_m2": 5.99, "asymmetry": 0.73, "isotope": "17O", "quadrupole_coupling_size_MHz": 3.71, "highest_NQR_line_MHz": 1.03}, "O2": {"Vzz_1e21_V_per_m2": 5.32, "asymmetry": 0.37, "isotope": "17O", "quadrupole_coupling_size_MHz": 3.29, "highest_NQR_line_MHz": 0.964}, "O3": {"Vzz_1e21_V_per_m2": -7.94, "asymmetry": 0.86, "isotope": "17O", "quadrupole_coupling_size_MHz": 4.92, "highest_NQR_line_MHz": 1.33}}}, "ground_state": {"method": "r²SCAN+U", "program": "dft", "energy_above_hull_meV_per_atom": 19, "magnetic_order": "antiferromagnetic"}, "notes_on_the_results": {"notes": ["By Löwdin's projections, V1's d orbitals hold 3.59 electrons, and dxy + dx²−y² − (dxz + dyz)/2 − dz² is +0.06, with z along the axis of Vzz; V2's d orbitals hold 3.54 electrons, and dxy + dx²−y² − (dxz + dyz)/2 − dz² is −0.06, with z along the axis of Vzz. These counts move charge from anions to cations, so they compare only between sites with like neighbours, and to about 0.03 electron. A positive imbalance makes Vzz more positive, but uneven p orbitals, which aren't counted, often outweigh it.", "Where the asymmetry is near 1, Vzz's sign and axis say little."]}, "run_times": {"this_property": ["r²SCAN+U single point with electric field gradients (20 atoms, 196 k-points, spin-polarised): 35 s on 16 vCPUs (AMD EPYC).", "r²SCAN+U single point (20 atoms, 196 k-points, spin-polarised): 37 s on 16 vCPUs (AMD EPYC).", "Together these used 19 vCPU-minutes."]}}